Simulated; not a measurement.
{"formula": "CoIr2", "space_group": "Immm", "property": "magnetic moments under pressure", "method": {"name": "r²SCAN, from cells of slightly less and more volume with the shape and atoms relaxed, at 0 K", "program": "dft", "known_error": "In our tests of r²SCAN on three strongly magnetic metals, the net moment's fall with pressure was within 12% of the measured one in two of them, but three times too small in YFe₂, and in 29 crystals whose d ln m/d ln V was 1 or more, another meta-GGA found no magnetic order in half, and typically differed by a factor of two in the rest."}, "notes": ["The values leave out spin–orbit coupling.", "The remaining notes are on the crystal's structure and ground state.", "r²SCAN puts the magnetic metals Cr, Fe and Co too low in energy beside many of their compounds, so one that has been made can seem unstable, most of all where that element is among its competing phases.", "r²SCAN can give a metal moments that are too large, or that the real one lacks, and can choose the wrong order."], "caution": "The crystal's structure or ground state is in some doubt; see the notes after the results.", "values": {"log_moment_slope_with_log_volume": 2.14, "hydrostatic_bulk_modulus_GPa": 297}, "structure": {"cell": {"a": 2.68, "b": 3.721, "c": 7.92}, "sites": [["Co", "2a", 0, 0, 0], ["Ir", "4i", 0, 0, 0.3352]], "relaxed_in": "r²SCAN", "starting_structure": "a calculated one from the Alexandria database"}, "ground_state": {"method": "r²SCAN", "program": "dft", "energy_above_hull_meV_per_atom": 47, "magnetic_order": "ferromagnetic", "kind_of_order_is_decided_in_this_method": false}, "notes_on_the_results": {"notes": ["With 2% less and more volume (steps of 0.02 in ln V), and the shape and atoms relaxed, in the same magnetic order, the pressure changes by +6.22 and −5.65 GPa, which is a bulk modulus of 297 GPa. Each 1% of volume changes a by 0.29%, b by 0.41% and c by 0.30%.", "The integral of the spin density's size, which is 0.69 μB per atom, changes by −4.43% when squeezed and by +4.12% when stretched, so d ln m/d ln V is 2.14. The net moment changes by −0.091 and +0.085 μB per formula unit.", "The remaining notes are on the crystal's structure and ground state.", "The magnetic order is undecided, since the lowest states are too close to rank with confidence."]}, "run_times": {"this_property": ["r²SCAN relaxation in a fixed cell, 8 runs (3 atoms, 5,184 k-points, spin-polarised): from 14 s (2 steps) to 34 s (3 steps) on 16 vCPUs (AMD EPYC), summing to 2.8 min."]}}